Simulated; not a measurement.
{"formula": "C10H4ClMnO4S", "space_group": "P-1", "property": "orbital make-up of the electronic states", "method": {"name": "r²SCAN+rVV10, with Löwdin's projections of the states", "program": "our DFT code", "known_error": "In our tests on 61 crystals, our DFT code and VASP agreed within 0.05 eV on a centre and 1 point on a share nine times in ten, but another choice of orbitals often changes a share by 10 to 60% of itself, and typically moves a centre by 0.1 eV, or by 0.3 for an early metal's d and 0.7 for a metal's p."}, "notes": ["Our DFT code projects the states on free atoms' orbitals, made orthogonal by Löwdin's method, and our own script averages over energy, so counts and shares are approximate.", "A shell's centre is the mean energy of the middle 80% of its filled states, over all its element's atoms, and its marks are the means around their 10% and 90% points. Its count includes its share of the bonds, so a formally empty shell has one too.", "Energies are from the valence-band top, and states are counted down to −12 eV. A shell may have gaps between its marks, so its centre is a mean and needn't be a level. Weight in a distant band can pull a mark far out, and the centre too.", "The shares of the highest filled and the lowest empty state are means over any states that are degenerate with them. Those within 0.3 eV can differ, since a flatter band nearby can outweigh that state.", "The rest of the states lies in shells that aren't named, such as most elements' outer s, or in no orbital, as between the atoms. Most metals' empty p shells aren't projected on, so their neighbours' counts and shares take in part of that weight.", "The remaining notes are on the crystal's structure and ground state.", "In a crystal of molecules, the gap in r²SCAN+rVV10 was typically 35 to 45% narrower than by G₀W₀ in our tests."], "caution": "Some of these results are doubtful; see the notes after them.", "values": {"filled_shells": {"Mn 3d": {"electrons_per_atom": 6.0, "centre_eV": -2.29, "lower_mark_eV": -6.6, "upper_mark_eV": -0.6}, "H 1s": {"electrons_per_atom": 0.7, "centre_eV": -6.2, "lower_mark_eV": -10.4, "upper_mark_eV": -3.7}, "C 2p": {"electrons_per_atom": 2.5, "centre_eV": -5.49, "lower_mark_eV": -9.1, "upper_mark_eV": -1.5}, "O 2p": {"electrons_per_atom": 4.4, "centre_eV": -6.81, "lower_mark_eV": -9.3, "upper_mark_eV": -4.1}, "S 3p": {"electrons_per_atom": 4.2, "centre_eV": -2.94, "lower_mark_eV": -6.6, "upper_mark_eV": -0.3}, "Cl 3p": {"electrons_per_atom": 5.1, "centre_eV": -3.46, "lower_mark_eV": -6.8, "upper_mark_eV": -1.8}}, "shares_within_0.3_eV_of_the_valence_band_top_percent": {"C 2p": 40, "S 3p": 36, "Mn 3d": 10, "Cl 3p": 8, "O 2p": 2, "the rest": 4}, "shares_within_0.3_eV_of_the_conduction_band_bottom_percent": {"C 2p": 34, "Mn 3d": 31, "O 2p": 14, "S 3p": 9, "the rest": 12}, "shares_of_the_highest_filled_state_percent": {"C 2p": 42, "S 3p": 32, "Cl 3p": 11, "Mn 3d": 10, "O 2p": 1, "the rest": 4}, "shares_of_the_lowest_empty_state_percent": {"C 2p": 33, "Mn 3d": 32, "O 2p": 13, "S 3p": 9, "the rest": 13}}, "structure": {"cell": {"a": 8.109, "b": 8.724, "c": 9.301, "alpha": 67.77, "beta": 67.86, "gamma": 66.11}, "sites": [["Mn", "2i", 0.1289, 0.2689, 0.0346], ["H", "2i", 0.1662, 0.8494, 0.617], ["H", "2i", 0.2125, 0.5864, 0.3777], ["H", "2i", 0.4465, 0.9358, 0.463], ["H", "2i", 0.4933, 0.6758, 0.2254], ["C", "2i", 0.056, 0.7636, 0.0094], ["C", "2i", 0.1402, 0.0806, 0.2033], ["C", "2i", 0.3014, 0.324, 0.0752], ["C", "2i", 0.3006, 0.7532, 0.6232], ["C", "2i", 0.3068, 0.1312, 0.913], ["C", "2i", 0.3134, 0.582, 0.7148], ["C", "2i", 0.3492, 0.4914, 0.3773], ["C", "2i", 0.3661, 0.3188, 0.4614], ["C", "2i", 0.4596, 0.8032, 0.5348], ["C", "2i", 0.4903, 0.4595, 0.7101], ["O", "2i", 0.157, 0.9538, 0.3052], ["O", "2i", 0.167, 0.7877, 0.0382], ["O", "2i", 0.4074, 0.3587, 0.0998], ["O", "2i", 0.4216, 0.0349, 0.843], ["S", "2i", 0.1018, 0.5266, 0.8143], ["Cl", "2i", 0.1675, 0.2507, 0.5584]], "relaxed_in": "r²SCAN+rVV10", "starting_structure": "a measured one from the Crystallography Open Database"}, "ground_state": {"method": "r²SCAN+rVV10", "program": "our DFT code", "energy_above_hull_meV_per_atom": 340, "magnetic_order": "none"}, "notes_on_the_results": {"notes": ["What a shell has below the lowest energy that is counted, as in the 2s bands of N, O and F, is left out, so its count can be short. That limit may run through a band here, so the marks and centres of H 1s may depend on it."]}, "run_times": {"this_property": ["Our DFT code, r²SCAN+rVV10 single point with density of states (42 atoms, 48 k-points, 448-point k-mesh for the density of states): 98 s on 16 vCPUs (AMD EPYC)."]}}